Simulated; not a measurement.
{"material": "HfS₃ on GeS", "family": "stacked monolayers of unlike semiconductors", "design": {"first": "GeS", "second": "HfS3"}, "what": "The band offsets of one monolayer on another. The barrier for an electron is the second sheet's conduction edge less the first's, and for a hole the first's valence edge less the second's. Where a sheet's two faces are of different elements, the one named last faces the other sheet. A polar sheet's free structure may be given either way up. No sheet's stability was tested. Structures are Cartesian, in Å.", "method": "Each free sheet is relaxed in r²SCAN+rVV10 within its structure type, after a rough relaxation in PBEsol. Its band edges against the vacuum are HSE06's, with r²SCAN's shift by spin–orbit coupling. A slightly strained common cell, relaxed in r²SCAN+rVV10, adds the dipole that joining makes. It stands for a twisted or incommensurate stack, on which the spacing and binding depend. The sheets' mixing of states and screening of each other are left out, as are excitons, and an alloy is one ordered cell. All is in VASP, without spin polarisation.", "check_against_measurements": {"summary": "No barrier for electrons was scored against a measurement in this family. Five between dichalcogenides of Mo, W or Pt were missed by 0.07 eV on average (Baranowski 2017, Li 2021, Catanzaro 2023, Zhao 2024, Zhang 2025). The one that was found for another sheet, from MoS₂ into BN, is converted from two measurements for holes that disagree (Xing 2020, Huberich 2026), and the calculation is 1.3 eV under their mean. The barrier for holes failed its check, mostly through doubtful measurements that it missed by up to 2.8 eV, as from WSe₂ into SnS₂ (Zribi 2019). It was 0.4 to 0.5 eV too small into BN from three dichalcogenides (Ulstrup 2019, Sushko 2020, Magorrian 2022), and 0.4 too large from MoSe₂ into PbI₂ (Xiao 2020). From WS₂ into GaS it is 0.97 eV, against 0.58 for stoichiometric GaS and 0.92 for a sulphur-poor film (Lu 2021). The least change below is a guess from those misses. No binding energy was checked.", "properties": {"barrier for electrons": {"bar": "unchecked", "least_change_taken_as_resolved": "0.6 eV"}}, "failed": {"barrier for holes": "an error in a change of 1.12 eV, against a bar of 0.35 and 1.07 for predicting no change, mostly through three doubtful measurements among nine"}}, "first": {"name": "GeS", "formula": "GeS", "structure_type": "puckered, like black phosphorus", "edges_against_the_facing_vacuum_eV": {"r2SCAN": {"valence": -5.31, "conduction": -3.317}, "HSE06": {"valence": -5.547, "conduction": -3.118}, "HSE06_with_spin_orbit_shift": {"valence": -5.545, "conduction": -3.165}}, "edges_in_this_cell's_zone": ["Γ", "0.68 Å⁻¹ from Γ"], "gap_eV": 2.38, "least_direct_gap_eV": 2.438, "vacuum_rise_from_far_to_facing_side_eV": 0.0, "before_relaxing": {"symbols": ["Ge", "S", "Ge", "S"], "cell": [[3.7125, 0.0, 0.0], [0.0, 4.095, 0.0], [0.0, 0.0, 16.385]], "positions": [[0.0, 0.1638, 9.385], [1.85625, 1.8837, 9.385], [1.85625, 2.2113, 7.0], [0.0, -0.1638, 7.0]]}, "relaxed": {"symbols": ["Ge", "S", "Ge", "S"], "cell": [[3.533215, 0.0, 0.0], [0.0, 4.599905, 0.0], [0.0, 0.0, 16.607049]], "positions": [[3.533215, 0.345989, 9.607049], [1.766607, 1.953964, 9.303468], [1.766607, 2.645942, 7.0], [-0.0, 4.253916, 7.303581]]}}, "second": {"name": "HfS3", "formula": "HfS3", "structure_type": "chains of trigonal prisms, like ZrSe₃", "edges_against_the_facing_vacuum_eV": {"r2SCAN": {"valence": -6.212, "conduction": -4.74}, "HSE06": {"valence": -6.55, "conduction": -4.603}, "HSE06_with_spin_orbit_shift": {"valence": -6.542, "conduction": -4.604}}, "edges_in_this_cell's_zone": ["0.25 Å⁻¹ from Γ", "Γ"], "gap_eV": 1.937, "least_direct_gap_eV": 1.941, "vacuum_rise_from_far_to_facing_side_eV": 0.0, "before_relaxing": {"symbols": ["Hf", "Hf", "S", "S", "S", "S", "S", "S"], "cell": [[3.627681, 0.0, 0.0], [0.0, 5.182528, 0.0], [0.0, 0.0, 19.890601]], "positions": [[2.720761, 0.718521, 11.319666], [0.90692, 3.279243, 8.570935], [0.90692, 4.841576, 12.849191], [0.90692, 0.702165, 9.474437], [2.720761, 3.295599, 10.416165], [0.90692, 1.742153, 12.890601], [2.720761, 2.255611, 7.0], [2.720761, 4.338716, 7.041411]]}, "relaxed": {"symbols": ["Hf", "Hf", "S", "S", "S", "S", "S", "S"], "cell": [[3.589597, 0.0, 0.0], [0.0, 5.108571, 0.0], [0.0, 0.0, 19.871308]], "positions": [[2.692198, 0.693097, 11.312253], [0.897399, 3.247617, 8.559054], [0.897399, 4.76112, 12.862485], [0.897399, 0.693672, 9.459936], [2.692198, 3.247043, 10.411372], [0.897399, 1.72512, 12.871308], [2.692198, 2.215595, 7.0], [2.692198, 4.288166, 7.008822]]}}, "alignment": "type II, with electrons in HfS₃ and holes in GeS, 0.87 eV apart", "barriers_from_first_into_second_eV": {"electron": -1.506, "hole": 1.062}, "stack": {"principal_strains": [[0.0149, -0.0068], [0.0069, -0.0142]], "spacing_A": 3.333, "rigid_binding_meV_per_A2": 16.74, "rise_of_second_sheet_by_the_dipole_eV": -0.066, "before_relaxing": {"symbols": ["Ge", "S", "Ge", "S", "Ge", "S", "Ge", "S", "Ge", "S", "Ge", "S", "Ge", "S", "Ge", "S", "Ge", "S", "Ge", "S", "Ge", "S", "Ge", "S", "Ge", "S", "Ge", "S", "Ge", "S", "Ge", "S", "Ge", "S", "Ge", "S", "Ge", "S", "Ge", "S", "Hf", "Hf", "S", "S", "S", "S", "S", "S", "Hf", "Hf", "S", "S", "S", "S", "S", "S", "Hf", "Hf", "S", "S", "S", "S", "S", "S", "Hf", "Hf", "S", "S", "S", "S", "S", "S", "Hf", "Hf", "S", "S", "S", "S", "S", "S", "Hf", "Hf", "S", "S", "S", "S", "S", "S", "Hf", "Hf", "S", "S", "S", "S", "S", "S", "Hf", "Hf", "S", "S", "S", "S", "S", "S", "Hf", "Hf", "S", "S", "S", "S", "S", "S"], "cell": [[11.760852, 0.0, 0.0], [5.157895, 13.929213, 0.0], [0.0, 0.0, 26.240357]], "positions": [[12.779671, 8.147986, 9.607049], [3.406528, 8.567069, 9.303468], [3.959033, 8.147986, 7.0], [6.34674, 8.567069, 7.303581], [6.899245, 8.147986, 9.607049], [9.286954, 8.567069, 9.303468], [9.839459, 8.147986, 7.0], [12.227166, 8.567069, 7.303581], [10.572007, 5.362144, 9.607049], [12.959716, 5.781227, 9.303468], [13.512221, 5.362144, 7.0], [4.139076, 5.781227, 7.303581], [4.691581, 5.362144, 9.607049], [7.07929, 5.781227, 9.303468], [7.631795, 5.362144, 7.0], [10.019502, 5.781227, 7.303581], [8.364343, 2.576301, 9.607049], [10.752052, 2.995384, 9.303468], [11.304557, 2.576301, 7.0], [1.931412, 2.995384, 7.303581], [2.483917, 2.576301, 9.607049], [4.871625, 2.995384, 9.303468], [5.42413, 2.576301, 7.0], [7.811838, 2.995384, 7.303581], [11.314573, 13.719672, 9.607049], [8.544387, 0.209542, 9.303468], [14.254787, 13.719672, 7.0], [11.4846, 0.209541, 7.303581], [5.434147, 13.719672, 9.607049], [2.663961, 0.209542, 9.303468], [8.374361, 13.719672, 7.0], [5.604174, 0.209541, 7.303581], [9.106909, 10.933829, 9.607049], [11.494618, 11.352912, 9.303468], [12.047123, 10.933829, 7.0], [14.43483, 11.352912, 7.303581], [14.987335, 10.933829, 9.607049], [5.614192, 11.352912, 9.303468], [6.166697, 10.933829, 7.0], [8.554404, 11.352912, 7.303581], [11.950773, 10.760814, 14.928104], [14.644679, 9.212911, 17.681303], [3.535907, 7.83732, 13.377872], [13.544333, 11.534137, 16.780421], [13.05112, 8.439587, 15.828985], [13.988723, 10.596676, 13.369049], [12.606729, 9.377048, 19.240357], [13.499679, 7.493332, 19.231535], [8.764151, 9.213123, 14.928104], [11.458057, 7.66522, 17.681303], [12.110137, 6.28963, 13.377872], [10.35771, 9.986446, 16.780421], [9.864498, 6.891896, 15.828985], [10.802101, 9.048985, 13.369049], [9.420107, 7.829358, 19.240357], [10.313057, 5.945642, 19.231535], [10.965137, 4.570052, 14.928104], [1.89819, 3.022149, 17.681303], [2.55027, 1.646559, 13.377872], [12.558696, 5.343375, 16.780421], [12.065484, 2.248825, 15.828985], [13.003087, 4.405914, 13.369049], [11.621093, 3.186287, 19.240357], [0.753191, 1.302571, 19.231535], [5.577529, 7.665433, 14.928104], [8.271434, 6.11753, 17.681303], [8.923515, 4.741939, 13.377872], [7.171088, 8.438756, 16.780421], [6.677876, 5.344206, 15.828985], [7.615479, 7.501295, 13.369049], [6.233485, 6.281667, 19.240357], [7.126435, 4.397952, 19.231535], [7.778515, 3.022362, 14.928104], [10.47242, 1.474459, 17.681303], [16.282395, 14.028081, 13.377872], [9.372074, 3.795685, 16.780421], [8.878861, 0.701135, 15.828985], [9.816465, 2.858224, 13.369049], [8.434471, 1.638596, 19.240357], [14.485316, 13.684094, 19.231535], [14.151759, 6.117743, 14.928104], [5.084812, 4.56984, 17.681303], [5.736893, 3.194249, 13.377872], [3.984466, 6.891066, 16.780421], [3.491253, 3.796516, 15.828985], [4.428857, 5.953604, 13.369049], [3.046863, 4.733977, 19.240357], [3.939813, 2.850261, 19.231535], [4.591893, 1.474672, 14.928104], [12.443693, 13.855982, 17.681303], [13.095773, 12.480391, 13.377872], [6.185452, 2.247995, 16.780421], [10.850134, 13.082658, 15.828985], [6.629843, 1.310533, 13.369049], [10.405743, 14.020119, 19.240357], [11.298693, 12.136403, 19.231535], [6.563165, 13.856194, 14.928104], [9.257071, 12.308291, 17.681303], [9.909151, 10.932701, 13.377872], [2.99883, 0.700304, 16.780421], [7.663512, 11.534968, 15.828985], [8.601115, 13.692056, 13.369049], [7.219121, 12.472429, 19.240357], [8.112071, 10.588713, 19.231535], [15.137395, 12.308504, 14.928104], [6.070449, 10.760601, 17.681303], [6.722529, 9.38501, 13.377872], [16.730955, 13.081827, 16.780421], [4.47689, 9.987277, 15.828985], [5.414493, 12.144366, 13.369049], [15.793351, 10.924738, 19.240357], [4.925449, 9.041023, 19.231535]]}, "relaxed": {"symbols": ["Ge", "S", "Ge", "S", "Ge", "S", "Ge", "S", "Ge", "S", "Ge", "S", "Ge", "S", "Ge", "S", "Ge", "S", "Ge", "S", "Ge", "S", "Ge", "S", "Ge", "S", "Ge", "S", "Ge", "S", "Ge", "S", "Ge", "S", "Ge", "S", "Ge", "S", "Ge", "S", "Hf", "Hf", "S", "S", "S", "S", "S", "S", "Hf", "Hf", "S", "S", "S", "S", "S", "S", "Hf", "Hf", "S", "S", "S", "S", "S", "S", "Hf", "Hf", "S", "S", "S", "S", "S", "S", "Hf", "Hf", "S", "S", "S", "S", "S", "S", "Hf", "Hf", "S", "S", "S", "S", "S", "S", "Hf", "Hf", "S", "S", "S", "S", "S", "S", "Hf", "Hf", "S", "S", "S", "S", "S", "S", "Hf", "Hf", "S", "S", "S", "S", "S", "S"], "cell": [[11.760852, 0.0, 0.0], [5.157895, 13.929213, 0.0], [0.0, 0.0, 25.822115]], "positions": [[12.786148, 8.15719, 9.615589], [3.39553, 8.561012, 9.307385], [3.960144, 8.16182, 7.0], [6.330543, 8.555703, 7.289712], [6.894212, 8.153474, 9.597292], [9.269628, 8.555117, 9.325258], [9.84096, 8.159611, 7.012608], [12.209507, 8.55731, 7.306905], [10.584873, 5.372918, 9.61116], [12.958594, 5.769578, 9.314492], [13.522411, 5.373815, 7.002177], [4.130334, 5.769907, 7.281846], [4.697702, 5.371292, 9.586938], [7.073464, 5.762805, 9.318558], [7.64213, 5.372552, 7.010439], [10.010335, 5.77208, 7.305089], [8.377946, 2.585978, 9.613394], [10.752265, 2.982959, 9.316642], [11.318379, 2.58912, 7.005184], [1.924961, 2.985806, 7.288201], [2.492098, 2.593096, 9.599144], [4.869148, 2.97782, 9.312358], [5.439802, 2.585474, 7.007339], [7.807689, 2.985233, 7.306021], [11.319512, 13.724656, 9.612974], [8.535819, 0.200009, 9.323065], [14.261324, 13.732985, 7.009856], [11.473003, 0.199503, 7.291375], [5.448164, 13.728851, 9.590668], [2.657753, 0.198771, 9.313199], [8.386159, 13.73057, 7.00499], [5.594295, 0.195394, 7.301495], [9.102778, 10.948863, 9.600116], [11.488816, 11.335505, 9.324847], [12.050534, 10.945668, 7.012711], [14.424225, 11.344525, 7.293322], [15.001052, 10.950535, 9.596237], [5.61698, 11.336478, 9.304811], [6.172794, 10.945301, 7.000925], [8.547384, 11.343053, 7.288645], [11.95153, 10.759979, 14.504538], [14.644066, 9.212653, 17.251502], [3.535043, 7.821886, 12.928356], [13.54293, 11.534845, 16.36652], [13.050631, 8.439122, 15.387922], [13.987974, 10.595152, 12.942994], [12.602272, 9.370981, 18.822115], [13.502992, 7.502476, 18.815743], [8.7665, 9.213525, 14.502911], [11.458, 7.664463, 17.251849], [12.106358, 6.281593, 12.933823], [10.357782, 9.98617, 16.3671], [9.865392, 6.890537, 15.387858], [10.801597, 9.057526, 12.924643], [9.418044, 7.823567, 18.821061], [10.313977, 5.952824, 18.815968], [10.963934, 4.570436, 14.499305], [1.89753, 3.023075, 17.251211], [2.547892, 1.635357, 12.934613], [12.556821, 5.343542, 16.3652], [12.064293, 2.250624, 15.388292], [13.004621, 4.412107, 12.924312], [11.616908, 3.178989, 18.821211], [0.755649, 1.310064, 18.813441], [5.577301, 7.671058, 14.50751], [8.27116, 6.116794, 17.251628], [8.916391, 4.73101, 12.934484], [7.173412, 8.436995, 16.366733], [6.677581, 5.346912, 15.389478], [7.616405, 7.51036, 12.92562], [6.228217, 6.27321, 18.820512], [7.128408, 4.404083, 18.81513], [7.777924, 3.023887, 14.50347], [10.473067, 1.473579, 17.250662], [11.113946, 0.096221, 12.95854], [9.371303, 3.796309, 16.362878], [8.87982, 0.700709, 15.389397], [9.81726, 2.862569, 12.928166], [8.431999, 1.633149, 18.818903], [14.488636, 13.692271, 18.815651], [2.388977, 6.11903, 14.50584], [5.084455, 4.569644, 17.250589], [5.737627, 3.187912, 12.935204], [3.983216, 6.89363, 16.36763], [3.48941, 3.79796, 15.388453], [4.437864, 5.954593, 12.965746], [3.043347, 4.729374, 18.821064], [3.940387, 2.859392, 18.814576], [4.594334, 1.474107, 14.499295], [12.445142, 13.855342, 17.250895], [13.097776, 12.467795, 12.921055], [6.184192, 2.24755, 16.362955], [10.852446, 13.081844, 15.387459], [6.639987, 1.320829, 12.92625], [5.246552, 0.085984, 18.81752], [11.300787, 12.144974, 18.815012], [6.562719, 13.855096, 14.504478], [9.257915, 12.308616, 17.250053], [9.912423, 10.931502, 12.947845], [3.000088, 0.703454, 16.362186], [7.665097, 11.53257, 15.388623], [8.607035, 13.696465, 12.929597], [7.216467, 12.467256, 18.819579], [8.116715, 10.598379, 18.815912], [15.135051, 12.308068, 14.504491], [6.071945, 10.759318, 17.251791], [6.723887, 9.383148, 12.943711], [4.973383, 13.079737, 16.365688], [4.476069, 9.988736, 15.388803], [5.415442, 12.157334, 12.924238], [15.790034, 10.918568, 18.818824], [4.927484, 9.048963, 18.815156]]}}, "run_times": ["r²SCAN+rVV10 relaxation of a free sheet in VASP, on 9×8 k-points (4 atoms): 2,018 s on 16 vCPUs (AMD EPYC).", "r²SCAN and HSE06 bands of a free sheet in VASP, on 14×10 k-points (4 atoms): 404 s on 16 vCPUs (AMD EPYC).", "r²SCAN bands of a free sheet with spin–orbit coupling in VASP, on 42×30 k-points (4 atoms): 2,866 s on 16 vCPUs (AMD EPYC).", "r²SCAN+rVV10 relaxation of a free sheet in VASP, on 9×6 k-points (8 atoms): 1,474 s on 16 vCPUs (AMD EPYC).", "r²SCAN and HSE06 bands of a free sheet in VASP, on 14×10 k-points (8 atoms): 429 s on 60 vCPUs (Intel Xeon).", "r²SCAN bands of a free sheet with spin–orbit coupling in VASP, on 14×10 k-points (8 atoms): 334 s on 60 vCPUs (AMD EPYC).", "r²SCAN+rVV10 search for the stack's spacing in VASP, on 2×2 k-points (112 atoms): 4,188 s on 60 vCPUs (Intel Xeon).", "r²SCAN+rVV10 relaxation of the stack in VASP, on 2×2 k-points (112 atoms): 2,679 s on 60 vCPUs (Intel Xeon).", "r²SCAN+rVV10 energy and dipole of the stack in VASP, on 2×2 k-points (112 atoms): 1,266 s on 60 vCPUs (Intel Xeon).", "r²SCAN+rVV10 energy and dipole of the stack's lower sheet in VASP, on 2×2 k-points (40 atoms): 479 s on 60 vCPUs (Intel Xeon).", "r²SCAN+rVV10 energy and dipole of the stack's upper sheet in VASP, on 2×2 k-points (72 atoms): 1,234 s on 60 vCPUs (AMD EPYC)."]}